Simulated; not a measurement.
{"formula": "Nb3SnH2", "space_group": "Ama2", "property": "Bader charges", "method": {"name": "r²SCAN, with Bader's analysis of the density", "program": "our DFT code", "known_error": "In our tests on over 100 crystals, our DFT code's and VASP's mean charges of an element differed by 0.01 e in the median, and by about 0.3 e at most, in perchlorates, where our DFT code's match a calculation with all the electrons."}, "notes": ["Sites are numbered by element in the order of the structure's list, and are given only where an element's atoms differ by 0.05 e or more.", "A Bader charge is not an oxidation state: in a salt it's usually smaller, and in an alloy it also counts how the atoms share the space.", "Our own script averages the atoms' charges, and gives any maximum of the density on a bond between two like atoms of a non-metal or metalloid to those atoms.", "Electrons between the atoms, as in an electride, count as an atom's unless the density has a maximum there.", "The values leave out spin–orbit coupling."], "structure": {"cell": {"a": 5.432, "b": 7.676, "c": 7.656}, "sites": [["Nb", "4a", 0, 0, 0], ["Nb", "4b", 0.25, 0.1226, 0.3595], ["Nb", "4b", 0.25, 0.3704, 0.1144], ["Sn", "4b", 0.25, 0.2477, 0.742], ["H", "4a", 0, 0, 0.49], ["H", "4b", 0.25, 0.3753, 0.3682]], "relaxed_in": "r²SCAN", "starting_structure": "a calculated one from the Materials Project"}, "values": {"mean_charges_e": {"Nb": 0.71, "Sn": -0.8, "H": -0.67}, "charges_of_unlike_sites_e": {"Nb1": 0.64, "Nb2": 0.76, "Nb3": 0.74}, "mean_basin_volumes_Å3": {"Nb": 15.9, "Sn": 22.8, "H": 4.7}}, "ground_state": {"method": "r²SCAN", "program": "our DFT code", "energy_above_hull_meV_per_atom": 10, "magnetic_order": "none"}, "notes_on_the_results": {"notes": ["The remaining notes are on the crystal's structure and ground state.", "The crystal lies 10 meV per atom above another structure of this formula, one from our own calculations in space group P4_2/mmc."]}, "run_times": {"this_property": ["Our DFT code, r²SCAN single point with Bader charges (12 atoms, 600 k-points): 44 s on 16 vCPUs (Intel Xeon)."]}}